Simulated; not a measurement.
{"formula": "Au2P2S6", "space_group": "C2/m", "property": "Mössbauer parameters", "of": {"nucleus": "197Au"}, "method": {"name": "r²SCAN+rVV10", "program": "dft", "known_error": "Those of linear gold(I) were 11 to 38% too small, and those of square-planar gold(III) up to 1.9 mm/s off, most of all where the measured one is near zero."}, "notes": ["Spin–orbit coupling is left out, which can move the gradients at and beside Au. In our tests it moved some heavy elements' by next to nothing, and Bi's in Bi₂Se₃ by over half."], "caution": "The crystal's structure or ground state is in some doubt; see the notes after the results.", "values": {"sites": {"Au": {"isomer_shift_mm_per_s": null, "quadrupole_splitting_mm_per_s": 1.5, "Vzz_1e21_V_per_m2": 14.1, "asymmetry": 0.19, "Vzz_axis": "at 89° to its shortest bond (to S)"}}}, "structure": {"cell": {"a": 6.427, "b": 10.285, "c": 7.199, "beta": 114.42}, "sites": [["Au", "4g", 0, 0.1827, 0], ["P", "4i", 0.4599, 0, 0.8314], ["S", "4i", 0.2375, 0, 0.2117], ["S", "8j", 0.2155, 0.3366, 0.2775]], "relaxed_in": "r²SCAN+rVV10", "starting_structure": "a calculated one from the Open Quantum Materials Database"}, "ground_state": {"method": "r²SCAN+rVV10", "program": "dft", "energy_above_hull_meV_per_atom": 38, "magnetic_order": "none"}, "notes_on_the_results": {"notes": ["The parameters are for atoms at rest. Velocities are for the γ ray of 77.3 keV. The splitting has the sign of eQVzz, for the ground level's tabulated quadrupole moment Q of +547 mb (Stone, IAEA, INDC(NDS)-0833, 2021).", "At Au the isomer shift comes out as −0.81 mm/s.", "By Löwdin's projections in the DFT code, Au's d orbitals hold 9.56 electrons, and dxy + dx²−y² − (dxz + dyz)/2 − dz² is −0.28, with z along the axis of Vzz. These counts move charge from anions to cations, so they compare only between sites with like neighbours, and to about 0.03 electron. A positive imbalance makes Vzz more positive, but uneven p orbitals, which aren't counted, often outweigh it.", "The isomer shift is against a source in Pt, from the density at the nucleus by a straight line that is fitted to the measured shifts of 12 sites. It misses those by nearly a fifth of their range, so the shift isn't given as a value.", "The remaining notes are on the crystal's structure and ground state.", "The ground state's bands, in r²SCAN+rVV10, touch or overlap only slightly, and that functional can close a real gap."]}, "run_times": {"this_property": ["r²SCAN+rVV10 single point with electric field gradients (10 atoms, 2,028 k-points): 19 s on 16 vCPUs (Intel Xeon).", "r²SCAN+rVV10 single point with electric field gradients on a coarser k-mesh as a check (10 atoms, 1,000 k-points): 74 s on 4 vCPUs (Intel Xeon).", "r²SCAN+rVV10 single point (10 atoms, 448 k-points): 13 s on 16 vCPUs (AMD EPYC).", "Together these used 13 vCPU-minutes."]}}